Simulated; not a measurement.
{"formula": "C12H13CdNO6S2", "space_group": "P2_1", "property": "refractive index and optical absorption", "method": {"name": "r²SCAN+rVV10 by independent particles, moved to HSE06's gap, without excitons, local fields, phonons or spin–orbit coupling", "program": "dft", "known_error": "In our tests on 54 crystals with direct gaps over 1.2 eV, it missed the refractive index measured below the gap by 3% on average, while Abbe numbers were about a quarter too high, and absorption near the edge was often only half the measured."}, "notes": ["Local fields would lower the index and the absorption most for light polarised perpendicular to its layers. In our tests on four layered semiconductors, that index less the one within the layers was 0.2 to 0.6 too high, so a large birefringence may be half the real one, and a small one many times too small or of the wrong sign.", "The remaining notes are on the crystal's structure and ground state.", "The gap in r²SCAN+rVV10 is typically 20 to 30% too narrow, by our tests."], "values": {"refractive_index_at_long_wavelengths": 1.72, "electronic_permittivity": 2.96, "refractive_index_at_589_nm": 1.75, "refractive_index_at_589_nm_by_polarisation": {"at 8° from c": 1.67, "along b": 1.76, "nearly perpendicular to the bc plane": 1.82}, "birefringence_at_long_wavelengths": 0.134, "birefringence_at_589_nm": 0.153, "abbe_number": 33, "onset_of_direct_absorption_at_1_per_μm_eV": 5.01, "onset_above_band_gap_eV": 0.05, "onset_of_direct_absorption_at_10_per_μm_eV": 5.23, "direct_absorption_at_589_nm_per_μm": 0, "efficiency_of_an_ideal_solar_cell_0.5_μm_thick_by_direct_absorption_percent": 0.0}, "structure": {"cell": {"a": 8.479, "b": 5.992, "c": 14.307, "beta": 95.03}, "sites": [["N", "2a", 0.1631, 0.006, 0.1842], ["H", "2a", 0.0254, 0.047, 0.9101], ["H", "2a", 0.0277, 0.3222, 0.9548], ["H", "2a", 0.1039, 0.1814, 0.612], ["H", "2a", 0.1245, 0.2795, 0.4988], ["H", "2a", 0.1443, 0.6775, 0.232], ["H", "2a", 0.1653, 0.9035, 0.7774], ["H", "2a", 0.1998, 0.0136, 0.531], ["H", "2a", 0.2333, 0.5867, 0.6383], ["H", "2a", 0.2383, 0.084, 0.1431], ["H", "2a", 0.264, 0.6826, 0.3927], ["H", "2a", 0.3408, 0.0361, 0.7492], ["H", "2a", 0.4811, 0.0128, 0.5489], ["H", "2a", 0.4904, 0.7562, 0.6995], ["Cd", "2a", 0.408, 0.3987, 0.9508], ["C", "2a", 0.0154, 0.2224, 0.8908], ["C", "2a", 0.1425, 0.767, 0.1653], ["C", "2a", 0.1843, 0.183, 0.5563], ["C", "2a", 0.2598, 0.0175, 0.804], ["C", "2a", 0.2824, 0.6714, 0.1167], ["C", "2a", 0.3394, 0.2872, 0.5903], ["C", "2a", 0.3438, 0.499, 0.6319], ["C", "2a", 0.3524, 0.9144, 0.8891], ["C", "2a", 0.3731, 0.9792, 0.3427], ["C", "2a", 0.3738, 0.7704, 0.3853], ["C", "2a", 0.4823, 0.1758, 0.5819], ["C", "2a", 0.4863, 0.5945, 0.6659], ["O", "2a", 0.0682, 1.0012, 0.3432], ["O", "2a", 0.2114, 0.3319, 0.2862], ["O", "2a", 0.2499, 0.5219, 0.0558], ["O", "2a", 0.357, 0.0124, 0.9682], ["O", "2a", 0.423, 0.736, 0.8757], ["O", "2a", 0.4164, 0.748, 0.1424], ["S", "2a", 0.1787, 0.2912, 0.821], ["S", "2a", 0.1934, 0.0936, 0.2938]], "relaxed_in": "r²SCAN+rVV10", "starting_structure": "a measured one from the Crystallography Open Database"}, "ground_state": {"method": "r²SCAN+rVV10", "program": "dft", "energy_above_hull_meV_per_atom": 220, "magnetic_order": "none"}, "notes_on_the_results": {"notes": ["Every transition is moved up by 0.91 eV, which makes the least direct gap 4.96 eV, as in HSE06. That is also its band gap.", "The transition across r²SCAN+rVV10's least direct gap, at Γ, is weak: its Kane energy 2|p|²/m is 0.10 eV, as a mean over polarisations. The first transition at that point whose mean Kane energy is 1 eV or more lies 0.88 eV higher.", "Some polarisation reaches 1 per μm at 4.98 eV, and at 5.36 eV all of them do, a spread of 0.37 eV. The first polarisation lies along b and the last at 26° from c, 90° apart.", "Up to 12 eV, the mean ε₂, smoothed by 0.1 eV, has peaks of 2.8 at 5.6 eV and 1.8 at 7.7 eV.", "The onsets share the error of HSE06's gap. In our tests on crystals other than halides to which it gave 4 to 6 eV, HSE06 missed 14 measured band gaps by 0.4 eV on average, nearly always too narrow, and 28 edges of absorption by as much, either way.", "The remaining notes are on the crystal's structure and ground state.", "Its volume ends 5% smaller than in the measured structure from which it began. The calculation leaves out thermal and zero-point expansion."]}, "run_times": {"this_property": ["HSE06 single point with band energies (70 atoms, 8 k-points, bands at 4 k-points): 35 s on 32 vCPUs (AMD EPYC).", "r²SCAN+rVV10 single point with independent-particle optics (70 atoms, 24 k-points, 12-point k-mesh for the optics, 307 bands, k·p interpolation between the k-points): 77 s on 16 vCPUs (AMD EPYC).", "r²SCAN+rVV10 single point with independent-particle optics (70 atoms, 24 k-points, 1 k-point for the optics, 107 empty bands): 54 s on 16 vCPUs (AMD EPYC).", "Together these used 54 vCPU-minutes."]}}